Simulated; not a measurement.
{"formula": "Ce2Fe17H3", "space_group": "R-3m", "property": "electric field gradients and quadrupole couplings", "method": {"name": "r²SCAN", "program": "dft", "known_error": "In our tests on 74 crystals, none a known magnet or with a U, 83 quadrupole couplings lay typically 10% from the measured ones, but small ones can be far off, and in four salts with nearly degenerate d orbitals Fe's Mössbauer splittings were mostly 1.6 to 3 times too large."}, "notes": ["The gradients are for atoms at rest. Vzz is the tensor's principal value of largest size. A coupling is the size of eQVzz/h, for the isotope's tabulated quadrupole moment Q (Stone, IAEA, INDC(NDS)-0833, 2021). A site's number counts its element's sites in the structure's order.", "Spin–orbit coupling is left out, which can move the gradients at and beside Ce. In our tests it moved some heavy elements' by next to nothing, and Bi's in Bi₂Se₃ by over half.", "The gradients are those of the magnetic state, whose order, uneven filling of the orbitals or slight distortion can give a site a gradient or an asymmetry that the structure's symmetry forbids. Where it makes a site's atoms differ, the largest is given. An NQR line leaves out the hyperfine field of that order, which would split it.", "Our tests had no ²H.", "The remaining notes are on the crystal's structure and ground state.", "r²SCAN leaves the 4f electron of trivalent Ce at the Fermi level, which can make an insulator a metal. A partly filled 4f shell has several states in r²SCAN, and a calculation can end in one that is up to 0.1 eV per atom above the lowest.", "r²SCAN can give a metal moments that are too large, or that the real one lacks, and can choose the wrong order.", "r²SCAN puts the magnetic metals Cr, Fe and Co too low in energy beside many of their compounds, so this crystal's energy above the hull may be too high."], "caution": "Some of these results are doubtful; see the notes after them.", "values": {"sites": {"Ce": {"Vzz_1e21_V_per_m2": null}, "Fe1": {"Vzz_1e21_V_per_m2": 0.24, "asymmetry": 0.0}, "Fe2": {"Vzz_1e21_V_per_m2": 4.63, "asymmetry": 0.23}, "Fe3": {"Vzz_1e21_V_per_m2": 4.15, "asymmetry": 0.69}, "Fe4": {"Vzz_1e21_V_per_m2": -5.22, "asymmetry": 0.33}, "H": {"Vzz_1e21_V_per_m2": 0.18, "asymmetry": 0.93, "Vzz_axis": "at right angles to c (towards a neighbouring Fe)", "isotope": "2H", "quadrupole_coupling_size_MHz": 0.013, "highest_NQR_line_MHz": 0.012}}}, "structure": {"cell": {"a": 8.666, "c": 12.399}, "sites": [["Ce", "6c", 0, 0, 0.3419], ["Fe", "6c", 0, 0, 0.0968], ["Fe", "9d", 0.5, 0, 0.5], ["Fe", "18f", 0.2817, 0, 0], ["Fe", "18h", 0.165, 0.835, 0.1766], ["H", "9e", 0.5, 0, 0]], "relaxed_in": "r²SCAN", "starting_structure": "a calculated one from the Materials Project"}, "ground_state": {"method": "r²SCAN", "program": "dft", "energy_above_hull_meV_per_atom": 112, "magnetic_order": "ferrimagnetic"}, "notes_on_the_results": {"notes": ["In 10²¹ V/m², Vzz comes out as +3.46 (asymmetry 0.00) at Ce. That isn't given as a value, since the f shell may be partly filled, and this calculation can't be relied on for which of its orbitals are filled.", "At Fe1, Fe2, Fe3 and Fe4, a coarser mesh of k-points may change the gradient by up to a quarter, or by 0.04 × 10²¹ V/m² where it is small.", "Where the asymmetry is near 1, Vzz's sign and axis say little."]}, "run_times": {"this_property": ["r²SCAN single point with electric field gradients, 2 runs (22 atoms, spin-polarised): 62 s (400 k-points) and 1.9 min (864 k-points) on 16 vCPUs (AMD EPYC)."]}}